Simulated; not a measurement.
{"formula": "YCr2C2", "space_group": "Fddd", "property": "magnetocrystalline anisotropy and orbital moments", "method": {"name": "r²SCAN with spin–orbit coupling, in the projected form, by second variation, summed by tetrahedra, without the spins' canting", "program": "dft", "known_error": "On 20 ferromagnetic metals in our tests, given their measured structures and orders, it had the measured easy direction for 16 and the anisotropy constant within a factor of two for 10, but another order can reverse its sign. r²SCAN has no unique form for spins that can tilt. On 60 random magnets with small cells, in the DFT code but with smearing, older PAW data and coarser k-meshes, the spin–orbit part in its multicollinear form, which we trust less, differed from the projected form's by a median of 21%, and had the other sign for 6."}, "notes": ["The anisotropy is for 0 K, and includes the dipolar energy. We haven't tested the orbital moments against measurements.", "The remaining notes are on the crystal's structure and ground state.", "r²SCAN puts the magnetic metals Cr, Fe and Co too low in energy beside many of their compounds, so one that has been made can seem unstable, most of all where that element is among its competing phases.", "r²SCAN can give a metal moments that are too large, or that the real one lacks, and can choose the wrong order."], "structure": {"origin_choice": 2, "cell": {"a": 6.462, "b": 8.605, "c": 8.746}, "sites": [["Y", "8a", 0.125, 0.125, 0.125], ["Cr", "16g", 0.125, 0.125, 0.4919], ["C", "16f", 0.125, 0.4194, 0.125]], "relaxed_in": "r²SCAN", "starting_structure": "a guess, made by putting other elements into a structure that a learned potential had relaxed, and scaling its cell"}, "values": {"anisotropy_constant_MJ_per_m3": 0.18, "anisotropy_energy_meV_per_magnetic_atom": 0.034, "easy_axis": "b", "hard_axis": "a", "direction_is_clear_of_the_k_point_error": true, "orbital_moments_μB": {"spins along b": {"Cr": -0.01}, "spins along c": {"Cr": -0.013}}}, "ground_state": {"method": "r²SCAN", "program": "dft", "energy_above_hull_meV_per_atom": 48, "magnetic_order": "antiferromagnetic"}, "notes_on_the_results": {"notes": ["In the calculated order, spins are opposed in all of the Cr–Cr pairs at 2.33 Å and in all at 2.69 Å. The real crystal's pattern can be another.", "Spin–orbit coupling is added to the collinear state by second variation. In r²SCAN the spin moments within atomic spheres are Cr ±1.25 μB.", "The easiest direction is b. Spins along c cost 0.0342 meV per magnetic atom more, and along a, the hardest, 0.0813. The barrier between the first two is K = 0.180 MJ/m³, to within about 0.064 from the k-points and how they are summed.", "In meV per magnetic atom, the energy along c less that along b is made of +0.0249 from spin–orbit coupling in second variation with smearing, +0.0047 from removing the smearing and +0.0046 from the dipolar fields between the atoms (without a sample's shape). Half the change in each element's spin–orbit energy is Y +0.0146, Cr +0.0096, C +0.0004. That splits what two elements cause together equally between them, and would add up to the first part if second order were exact.", "Orbital moments are means over a site's atoms, projected on orthogonalised (Löwdin) atomic orbitals, in second variation, and positive where parallel to the atom's spin.", "The dipolar part is summed over the spin density of the run without spin–orbit coupling. It leaves out each atom's field on itself, taking an atom to be all the points that lie nearest to it. With touching spheres as the atoms, it would be +0.0070 meV per magnetic atom, in place of +0.0046.", "In its projected form, r²SCAN sees the spin density only along the direction that is being tested, so a tilt of the spins away from that direction has no exchange field. Symmetry lets the spins cant when they lie along some of these directions. The projected form leaves out the energy of that canting, which can exceed the whole anisotropy, and reverse its sign.", "The finest k-mesh has 2,744 points. The directions' energies are summed on it by tetrahedra, which have no smearing but converge more slowly with the k-mesh. The density, the spin and orbital moments and the elements' shares have a Gaussian smearing of 0.1 eV. The PAW data and the cutoff, of 528 eV, are the defaults of the DFT code."]}, "run_times": {"this_property": ["r²SCAN single point (10 atoms, 7×7×7 k-mesh, spin-polarised): 28 s on 4 vCPUs (Intel Xeon).", "NumPy and SciPy, dipolar sum over the spin density: 4 s on 4 vCPUs (Intel Xeon).", "r²SCAN single point with force-theorem magnetic anisotropy, continued from the converged state (10 atoms, 7×7×7 k-mesh, 14×14×14 k-mesh for the non-self-consistent bands, spin-polarised): 4.0 min on 4 vCPUs (Intel Xeon).", "Together these used 18 vCPU-minutes."]}}